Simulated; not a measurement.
{"material": "Pnma LaYO₃(100) on Pm-3m RuAl(110)", "what": "A dielectric film's permittivity, and the inverse capacitance of its ideal interface, calculated in r²SCAN+rVV10", "check_against_measurements": "The interface capacitance from this method failed its check against measurements, so it is only an ideal, abrupt interface's and shouldn't be taken for a real device's. On six measured capacitors it did worse than guessing, being about 60 m²/F too low for two of amorphous Al₂O₃, for which sapphire stood in, and from 7 too low to 9 too high for the others. The permittivities were far better than guessing, but also missed the bars that were set beforehand: the static one through a few crystals with soft modes, and the electronic one narrowly.", "cell": {"method": "Both lattices are from r²SCAN+rVV10 in VASP, and the electrode is strained to fit the film. This is the pair's smallest fit, whose faces needn't be those that would grow. The learned potential PET-MAD, with D3's dispersion, relaxed 32 placings and chose the endings and how the two lie. r²SCAN+rVV10 in our DFT code then relaxed the stack to 0.01 eV/Å, within any symmetry that it nearly had, and with the electrode's last 3 Å held where that potential left it. The DFT runs have no spin. It wasn't searched for unstable modes, and nothing tests whether the two would react.", "film": {"bulk_lattice_lengths_A": [6.075, 8.487, 5.868], "atoms": 80, "thickness_between_outer_atoms_A": 23.1, "plane_at_the_interface_before_relaxing": "2 O"}, "electrode": {"bulk_lattice_lengths_A": [2.979, 2.979, 2.979], "atoms": 40, "thickness_between_outer_atoms_A": 8.7, "plane_at_the_interface_before_relaxing": "4 Ru and 4 Al", "strain_in_the_plane": "+0.7% and −1.5%"}, "shortest_distance_across": "1.91 Å, from the electrode's Al to the film's O"}, "definitions": "The permittivity is along the film's normal. For a film of thickness t, 1/C per area is t/(ε ε₀) plus this one interface's inverse capacitance, and a capacitor's other interface adds its own. t counts from where the film would begin if all its atoms had the density of its middle, and each Å by which that plane is moved into the film adds 11.29/ε m²/F. A negative value only means that the film acts thinner than t. The added oxide thickness is the same quantity in Å of SiO₂. The electrode's imperfect screening is included. A small part of that, the Fermi level's rise within its bands, was worked out from its levels outside the program. Here t counts from 0.97 Å above the electrode's highest atom. Our DFT code's own output counts t from the input's dielectric_boundary, midway between the two sides, and lacks that small part, so it prints another value.", "with_relaxed_ions": {"method": "r²SCAN+rVV10, on 5×3 k-points with 0.15 eV of Gaussian smearing. A charged sheet over the film draws in 3×10¹² electrons per cm², and the values come from a straight line through the potential's change in the film. The ions relax in its field, at 0 K, with the film free along its normal and in shear but clamped in its plane. Constant forces cancel those that the first relaxation left.", "program": "Our DFT code (PAW, 500 eV)", "known_error": "The permittivity was a median of 4% from measurements at room temperature, on 39 crystals, but four of the five measured above 30 came out 18 to 110% too high. The inverse capacitance failed its check, and in trials on about 40 stacks a thicker film, a tighter relaxation or an electrode's finer k-mesh moved it by up to 0.8 m²/F, but for one that then fell into another structure.", "warnings": ["Some of these results are doubtful; see the notes after them."], "errors_from_the_lines_bend_and_any_leak_alone": {"permittivity": 1.0, "inverse_capacitance_m2_per_F": 0.2}, "static_permittivity": 27.4, "inverse_interface_capacitance_m2_per_F": 0.2, "added_oxide_thickness_A": 0.1, "notes_on_the_results": {"warnings": ["The gate stack's results may be inaccurate because the permittivity varies by 4.0% near the middle of the film. Use a thicker film of one material."]}}, "with_frozen_ions": {"method": "r²SCAN+rVV10, on 5×3 k-points with 0.15 eV of Gaussian smearing. A charged sheet over the film draws in 3×10¹² electrons per cm², and the values come from a straight line through the potential's change in the film. The ions are frozen.", "program": "Our DFT code (PAW, 500 eV)", "known_error": "The permittivity was 5% too high on average, against 36 measured crystals. This inverse capacitance wasn't compared with measurements. A k-mesh twice as fine moved it by up to 0.3 m²/F on ten electrodes. VASP repeated it within 0.5 on five of the six stacks that had a value in both codes.", "errors_from_the_lines_bend_and_any_leak_alone": {"permittivity": 0.007, "inverse_capacitance_m2_per_F": 0.05}, "electronic_permittivity": 4.32, "inverse_interface_capacitance_m2_per_F": -1.3, "added_oxide_thickness_A": -0.4}, "bulk_crystal": {"method": "The dielectric response of the film's bulk crystal in r²SCAN+rVV10, along the film's normal, at 0 K and in a fixed cell", "program": "our DFT code", "known_error": "Against measurements, the electronic value was 5% too high on average (41 crystals). The static one was a median of 5% off (43), but up to 60% too high where a mode is soft, and over three times too high in rutile.", "warnings": ["Some of these results are doubtful; see the notes after them."], "pressure_at_this_lattice_GPa": 0.1, "static_permittivity": 27.6, "electronic_permittivity": 4.32, "notes_on_the_results": {"warnings": ["The static dielectric tensor may be off by 0.3% because a polar mode is soft. Rerun with .accuracy('high') and without any SCF tolerance, then compare the two tensors."]}}, "structure": {"about": "As relaxed above. The first 80 atoms are the film's.", "cell_in_the_plane_A": [[5.868, 0.0], [0.0, 8.487]], "symbols": "O O O La Y Y La O O O O O O La Y Y La O O O O O O La Y Y La O O O O O O La Y Y La O O O O O O La Y Y La O O O O O O La Y Y La O O O O O O La Y Y La O O O O O O La Y Y La O O O Ru Al Ru Al Ru Al Ru Al Ru Al Ru Al Ru Al Ru Al Ru Al Ru Al Ru Al Ru Al Ru Al Ru Al Ru Al Ru Al Ru Al Ru Al Ru Al Ru Al", "positions_A": "5.14 4.09 39.21; 5.14 0.14 39.21; 2.31 2.12 38.79; 5.83 6.36 38.54; 3.12 0.10 38.38; 3.12 4.14 38.38; 0.08 2.12 38.27; 3.56 6.36 38.21; 1.30 4.85 37.20; 1.30 7.87 37.20; 4.03 3.70 36.51; 4.03 0.53 36.51; 0.80 2.12 35.82; 2.82 6.36 35.74; 0.05 0.01 35.42; 0.05 4.22 35.42; 3.05 2.12 35.06; 5.17 6.36 35.21; 1.80 4.84 34.18; 1.80 7.89 34.18; 4.78 3.66 33.55; 4.78 0.58 33.55; 2.21 2.12 32.72; 0.16 6.36 32.71; 2.98 -0.02 32.36; 2.98 4.25 32.36; 5.81 2.12 32.06; 3.75 6.36 32.02; 1.17 4.84 31.18; 1.17 7.88 31.18; 4.10 3.65 30.50; 4.10 0.58 30.50; 0.80 2.12 29.69; 2.88 6.36 29.63; 0.04 -0.01 29.33; 0.04 4.24 29.33; 3.07 2.12 29.02; 5.14 6.36 28.96; 1.85 4.82 28.15; 1.85 7.90 28.15; 4.79 3.66 27.46; 4.79 0.58 27.46; 2.22 2.12 26.65; 0.13 6.36 26.59; 2.98 0.00 26.29; 2.98 4.24 26.29; 5.82 2.12 25.98; 3.74 6.36 25.92; 1.17 4.82 25.11; 1.17 7.90 25.11; 4.10 3.65 24.43; 4.10 0.58 24.43; 0.80 2.12 23.59; 2.88 6.36 23.55; 0.04 -0.01 23.26; 0.04 4.25 23.26; 3.08 2.12 22.94; 5.15 6.36 22.89; 1.83 4.83 22.06; 1.83 7.89 22.06; 4.76 3.67 21.42; 4.76 0.57 21.42; 2.26 2.12 20.52; 0.14 6.36 20.49; 2.99 8.47 20.22; 2.99 4.26 20.22; 5.81 2.12 19.94; 3.75 6.36 19.88; 1.20 4.84 18.98; 1.20 7.88 18.98; 4.18 3.71 18.39; 4.18 0.52 18.39; 0.71 2.12 17.69; 2.92 6.36 17.48; 0.07 8.47 17.15; 0.07 4.26 17.15; 2.96 2.12 17.11; 5.14 6.36 16.91; 2.11 4.51 16.09; 2.11 8.22 16.09; 4.59 2.12 6.00; 0.19 8.48 6.02; 4.59 8.48 8.11; 0.19 2.12 8.08; 4.58 2.12 10.19; 0.20 8.48 10.21; 4.54 8.45 12.26; 0.16 2.12 12.26; 4.62 2.12 14.46; 0.12 8.47 14.18; 4.59 6.36 6.00; 0.19 4.24 6.02; 4.59 4.24 8.11; 0.19 6.36 8.08; 4.59 6.36 10.22; 0.20 4.24 10.21; 4.54 4.28 12.26; 0.20 6.36 12.36; 4.70 6.36 14.67; 0.12 4.25 14.18; 1.66 2.12 6.00; 3.12 8.48 6.02; 1.65 8.48 8.11; 3.12 2.12 8.08; 1.65 2.12 10.20; 3.10 8.49 10.18; 1.69 8.48 12.35; 3.15 2.12 12.30; 1.60 2.12 14.33; 3.15 8.48 14.51; 1.66 6.36 6.00; 3.12 4.24 6.02; 1.65 4.24 8.11; 3.12 6.36 8.08; 1.66 6.36 10.23; 3.10 4.24 10.18; 1.69 4.24 12.35; 3.13 6.36 12.41; 1.71 6.36 14.48; 3.15 4.25 14.51"}, "run_times": ["structure search with the learned potential PET-MAD and D3 (120 atoms): 163 s on 16 vCPUs (Intel Xeon).", "r²SCAN+rVV10 relaxation of the stack in our DFT code (120 atoms): 542 s on 16 vCPUs (AMD EPYC).", "r²SCAN+rVV10 gating of the stack with frozen ions in our DFT code (120 atoms): 618 s on 16 vCPUs (AMD EPYC).", "r²SCAN+rVV10 gating of the stack with relaxed ions in our DFT code (120 atoms): 1,204 s on 32 vCPUs (AMD EPYC).", "r²SCAN+rVV10 dielectric response of the bulk crystal in our DFT code (20 atoms): 136 s on 16 vCPUs (AMD EPYC)."]}